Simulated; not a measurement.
{"formula": "Pd2ZrAl", "space_group": "P6_3/mmc", "property": "plasma frequency and Fermi velocity", "method": {"name": "r²SCAN", "program": "The DFT code and BoltzTraP2 26.3.1", "known_error": "In our tests on 28 metals, its plasma frequencies missed the measured ones by 13% in the median and were mostly too high, most of all in the magnets Fe and FeSn, at 1.7 and 2.6 times the measured."}, "notes": ["BoltzTraP2 interpolated the bands from 135 irreducible k-points. The sums over the Fermi surface are at 300 K, without spin–orbit coupling. The plasma frequency is Drude's, unscreened. All electrons are taken to have one mean free path λ, which isn't calculated. Correlations that make electrons heavier are left out."], "structure": {"cell": {"a": 4.284, "c": 8.593}, "sites": [["Pd", "4f", "1/3", "2/3", 0.5853], ["Zr", "2c", "1/3", "2/3", 0.25], ["Al", "2a", 0, 0, 0]], "relaxed_in": "r²SCAN", "starting_structure": "a calculated one from the Open Quantum Materials Database"}, "values": {"plasma_frequency_eV": 4.54, "rms_fermi_velocity_1e5_m_per_s": 4.42, "resistivity_times_mean_free_path_1e-16_ohm_m2": 11.5, "lowest_plasma_frequency_eV": 3.8, "highest_plasma_frequency_eV": 4.87, "resistivity_times_mean_free_path_along_best_axis_1e-16_ohm_m2": 10.2, "resistivity_times_mean_free_path_along_worst_axis_1e-16_ohm_m2": 15.4}, "ground_state": {"method": "r²SCAN", "program": "dft", "energy_above_hull_meV_per_atom": 0, "magnetic_order": "none"}, "notes_on_the_results": {"notes": ["The plasma frequency is 4.87 eV in the ab plane and 3.80 along c, with a root mean square of 4.54. On their own k-mesh, these sums have 0.69 states per eV and atom at the Fermi level.", "The resistivity times λ is 10.2 × 10⁻¹⁶ Ω m² in the ab plane and 15.4 along c, with a harmonic mean of 11.5."]}, "run_times": {"this_property": ["r²SCAN single point with band energies, 2 runs (8 atoms, 405 k-points): 15 s (bands at 64 k-points) and 21 s (bands at 135 k-points) on 4 vCPUs (AMD EPYC).", "r²SCAN single point with band energies (8 atoms, 405 k-points, bands at 320 k-points): 7 s on 16 vCPUs (AMD EPYC).", "BoltzTraP2, band interpolation and Boltzmann transport, 2 runs (8 atoms, 6 bands): 4 s (135 irreducible k-points) and 5 s (64 irreducible k-points) on 4 vCPUs (AMD EPYC).", "Together these used 4.9 vCPU-minutes."]}}